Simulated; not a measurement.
{"property": "binding of a point defect to a dislocation", "host": "GaAs", "host_structure": "zinc-blende", "dislocation": "90° Shockley partial", "burgers_vector": "1/6⟨112⟩, 2.31 Å long", "line": "⟨110⟩", "glide_plane": "{111}", "core": "As core", "form": "glide set, with the double-period reconstruction", "defect": "Ge in place of As", "series": ["Substitutes for As, and its vacancy, at the 90° Shockley partial (As core; double period) in GaAs, by defect", "Ge in place of As at the dislocations of GaAs, by dislocation"], "definition": "The defect's energy in the perfect crystal less that at its best place found at the core, each over the same cell without it, so that a positive value means attraction. The defect is defined by the atoms added and removed, and may take any shape. The main value has the Fermi level at the middle of each method's own gap, and on each side the charge that HSE06 makes stable there, among those found. The cores' own bands keep their filling.", "cell": "A periodic cell of 576 atoms, 16.0 Å long along the line, has two straight dislocations of opposite sign, joined by a ribbon of intrinsic stacking fault. Each lies 20 Å from the nearest other, and the cell was strained to cancel its mean stress, except along the line. The two cores are chemically unlike, and can carry opposite charges, which shifts each one's electrostatic potential. One dislocation takes the defect.", "method": "Plane-wave PAW DFT in our DFT code, at 0 K, with no vibrations or spin–orbit coupling. Every run has a cutoff of 330 eV (the middle of its fade, and below the program's default for many elements), with our DFT code's larger frozen core for As, and Gaussian smearing of 0.01 eV. r²SCAN relaxed the structures, at its own lattice. The values in HSE06 and a dielectric-dependent r²SCAN hybrid (8.6% exact exchange, which is 1/ε∞ in r²SCAN) are single points on those. Each supercell's energy follows our DFT code's search for lower electronic states, magnetic ones included. The reference is a perfect supercell of 576 atoms with the same length along the line. Forces are under 0.02 eV/Å, at the k-point (¼, ¼, ¼). Charged cells have Kumagai and Oba's correction, with r²SCAN's static permittivity (a mean of 13.7), and the two cells are aligned by the potential at the atoms farthest from the cores. A charge counts only where our own test finds its carriers bound to the defect, and not spread through the cell or along a core. A carrier that only a hybrid's own relaxation would trap is missed.", "search": "At the core the learned potential PET-MAD made 64 relaxations, from unlike sites and from random leaps. At each charge of the main search another learned potential relaxed 44 starts. DFT relaxed 20 structures: the lowest of those and some sites picked for their strain or bonding, and at other charges its own lowest and some with a bond opened. The perfect crystal was searched likewise, with 3 in DFT.", "known_errors": "This kind of calculation missed its small check against measurements. In Si, r²SCAN binds neutral O 44% and neutral B 90% more strongly than measured, and neutral Au 53% more weakly, though measurements average over sites. A weaker check of sites, mostly against images of nitride alloys, passed with 9 of 10: in eight cases in GaN, AlN and diamond (four from one experiment) r²SCAN puts the solute on the observed side of the core, as its size alone would, and in GaN it picks the dislocation that gathers more Al, but not the one that gathers more Mg. Binding energies in other hosts, and the charge levels, are unchecked. In 15 repeats, a cell with 1.8 times the atoms changed r²SCAN's binding by 0.025 eV (3%) on average, and by up to 0.08 eV (20%) for a charged dopant in GaAs. In 5, a longer line changed it by 0.016 eV (1%) on average. In 29 random cases, two searches from different seeds, one twice as wide and neither with exchanges of atoms, gave main values within 0.05 eV in 25. For a vacancy and an interstitial in SiC they differed by 0.6 and 0.7 eV (19 and 66%). In 6 cases the energy at some charge differed by over 0.1 eV, so the other charges and the levels are less sure. On 67 bindings in 14 semiconductors, r²SCAN in VASP differed by 0.024 eV (2%) on average, and at most by 0.18 eV (43%), for Cu in InP. That leaves out five in which VASP ended in another spin state, and those in which it gave no value. In 58 tests of r²SCAN, PBEsol and RPBE on small cells, these settings gave forces within 0.5% of those at 600 eV with the default cores.", "doubts": ["A charged defect's binding here includes the electrostatic potential of a charged line, which depends on the distance to the other core, and in a real crystal on its screening."], "charge": {"at_the_core": -1, "in_the_perfect_crystal": -1}, "binding_energy_eV": {"r²SCAN": 0.9, "HSE06": 0.95, "dielectric-dependent r²SCAN hybrid": 0.94}, "agreement": "All find attraction. They span 0.05 eV, or 5% of their mean size.", "by_charge": {"+1": {"r²SCAN at the core": "leaves holes in a band", "r²SCAN in the perfect crystal": "leaves holes in a band"}, "0": {"r²SCAN at the core": "leaves holes in a band", "r²SCAN in the perfect crystal": "leaves holes in a band"}, "−1": {"r²SCAN at the core": "3 Ga + 1 As at 2.39–2.52 Å, 0.0 μB", "r²SCAN in the perfect crystal": "4 Ga at 2.40 Å, 0.0 μB", "binding_eV": {"r²SCAN": 0.9, "HSE06": 0.95}}, "−2": {"r²SCAN at the core": "3 Ga + 1 As at 2.39–2.53 Å, 1.0 μB, but not stable while the clean core is neutral, so the core itself may hold these carriers", "r²SCAN in the perfect crystal": "not calculated"}, "−3": {"r²SCAN at the core": "3 Ga + 1 As at 2.38–2.55 Å, 0.0 μB, but not stable while the clean core is neutral, so the core itself may hold these carriers", "r²SCAN in the perfect crystal": "not calculated"}}, "charge_levels": {"about": "Transitions between the charges that count, in eV above the perfect crystal's valence edge, so with no shallow, hydrogen-like ones. HSE06 has only the charges that r²SCAN makes stable in or near its gap, at the core or in the crystal. The core's are given only within the window in which the clean core stays neutral, as judged by the clean array's bands and by opening a bond to trap two carriers. Here it's narrowed by a deeper trap, which separate runs found by relaxing a guest's charged form without the guest.", "r²SCAN": {"crystal's_gap": 0.96, "in_the_perfect_crystal": "none found", "window": [0.2, 0.51], "at_the_core": "none found", "binding_eV_with_the_Fermi_level_at_the_window's_ends": [0.9, 0.9]}, "HSE06": {"crystal's_gap": 1.36, "in_the_perfect_crystal": "none found", "window": [0.25, 0.78], "at_the_core": "none found", "binding_eV_with_the_Fermi_level_at_the_window's_ends": [0.95, 0.95]}}, "by_place": {"about": "r²SCAN's binding at each unlike place that it relaxed, with the charge −1 there and in the perfect crystal.", "columns": ["x from the core's middle (Å)", "y", "the clean site's volume (% over the crystal's)", "nearest atoms", "binding (eV)"], "rows": [[-0.4, -0.6, 2.9, "3 Ga + 1 As at 2.39–2.52 Å", 0.9], [0.8, -0.6, 1.9, "3 Ga + 1 As at 2.39–2.51 Å", 0.89], [3.2, -0.6, 5.3, "3 Ga + 1 As at 2.40–2.52 Å", 0.72], [0.3, 2.9, 6.9, "4 Ga at 2.43–2.47 Å", 0.45], [-9.1, 9.5, 0.2, "4 Ga at 2.40 Å", 0.02, "between the dislocations"], [-2.1, -3.9, -6.0, "4 Ga at 2.35–2.38 Å", 0.01]]}, "structures_in_r²SCAN": {"about": "Of the main states. Atoms are given in Å from the guest, with z along the line, and at the core y normal to {111}. The crystal's nearest neighbours are 2.45 Å apart. A Löwdin charge depends on its basis, and suits only a comparison of the two places.", "clean_core": {"period_ang": 8.02, "in_8.02_ang_of_line": {"rings_of_3_4_5_or_7_atoms": {"5": 4, "7": 8}, "atoms_without_their_four_usual_neighbours": {"As bonded to 1 As and 3 Ga": 4}}, "shortest_and_longest_bonds_ang": {"Ga–As": [2.39, 2.58], "As–As": [2.51, 2.51]}, "least_and_greatest_bond_angle_deg": [94, 133]}, "at_the_core": {"ang_from_the_core's_middle": 0.7, "side": "the extra half-plane's (compressed)", "clean_site's_Voronoi_volume_percent_over_the_crystal's": 2.9, "clean_site's_neighbours": {"As": 1, "Ga": 3}, "electron's_potential_energy_at_the_clean_site_over_the_far_atoms'_eV": -0.81, "nearest_atoms": "3 Ga + 1 As at 2.39–2.52 Å", "ang_off_its_site": 0.03, "host_atoms_that_moved_over_0.3_bonds": 0, "Lowdin_charge_e": -0.02, "moment_added_to_the_cell_muB": 0.0, "charge_correction_eV": 0.05, "atoms": ["Ge 0.00 0.00 0.00", "Ga 1.34 1.05 1.67", "Ga 0.48 -2.35 -0.54", "Ga -0.12 1.04 -2.24", "As -2.31 0.02 1.00", "As -2.37 0.16 -2.83", "Ga -3.52 1.01 -0.86", "As -1.71 -3.29 -0.77", "As 3.60 0.16 1.18", "As 0.74 3.47 1.39", "Ga -2.76 -2.37 1.20", "As 1.68 -3.23 1.38", "As 1.27 0.02 3.97", "As 1.22 0.03 -4.04", "Ga 0.70 -2.37 3.44", "Ga -0.59 4.24 -0.64", "As 0.53 3.42 -2.66"]}, "in_the_perfect_crystal": {"nearest_atoms": "4 Ga at 2.40 Å", "ang_off_its_site": 0.0, "host_atoms_that_moved_over_0.3_bonds": 0, "Lowdin_charge_e": -0.16, "moment_added_to_the_cell_muB": 0.0, "charge_correction_eV": 0.05, "atoms": ["Ge 0.00 0.00 0.00", "Ga -1.13 0.80 1.96", "Ga -1.13 0.80 -1.96", "Ga 2.26 0.80 0.00", "Ga 0.00 -2.40 0.00", "As -0.01 0.01 4.01", "As -0.01 0.01 -4.01", "As 1.15 -3.28 2.00", "As 2.33 3.27 0.00", "As 3.48 0.01 2.00", "As -2.31 -3.28 0.00", "As -3.47 0.01 -2.02", "As -3.47 0.01 2.01", "As -1.16 3.27 2.01", "As 3.48 0.01 -2.00", "As -1.16 3.27 -2.02", "As 1.15 -3.28 -2.00"]}}, "run_times": ["r²SCAN relaxation of the host alone in the dipole's cell, with a search for lower electronic states, in our DFT code (576 atoms): 49 s on one H100.", "a search of a defect's sites and shapes, with the learned potential PET-MAD, 2 runs (576 atoms): 150 to 234 s each on 16 vCPUs (Intel Xeon).", "r²SCAN relaxation of the defect in the dipole's cell, with a search for lower electronic states, in our DFT code, 20 runs (576 atoms): 47 to 105 s each on one H100.", "relaxations with a learned potential, and not DFT, 8 runs (576 atoms): 3 to 8 s each on one shared H100.", "HSE06 single point of the defect in the dipole's cell, with a search for lower electronic states, in our DFT code, 3 runs (576 atoms): 100 to 117 s each on one H100.", "HSE06 single point of the host alone in the dipole's cell, with a search for lower electronic states, in our DFT code (576 atoms): 87 s on one H200.", "r²SCAN relaxation of carriers that the clean core traps, in the dipole's cell, with a search for lower electronic states, in our DFT code, 2 runs (576 atoms): 57 to 72 s each on one H200.", "HSE06 single point of carriers that the clean core traps, in the dipole's cell, with a search for lower electronic states, in our DFT code (576 atoms): 92 s on one H200.", "dielectric-dependent r²SCAN hybrid single point of the defect in the dipole's cell, with a search for lower electronic states, in our DFT code (576 atoms): 130 s on one H100.", "dielectric-dependent r²SCAN hybrid single point of the host alone in the dipole's cell, with a search for lower electronic states, in our DFT code (576 atoms): 120 s on one H200.", "r²SCAN relaxation of the host alone in the perfect supercell, with a search for lower electronic states, in our DFT code (576 atoms): 41 s on one H100.", "r²SCAN relaxation of the defect in the perfect supercell, with a search for lower electronic states, in our DFT code, 3 runs (576 atoms): 55 to 102 s each on one H100.", "HSE06 single point of the defect in the perfect supercell, with a search for lower electronic states, in our DFT code (576 atoms): 100 s on one H100.", "HSE06 single point of the host alone in the perfect supercell, with a search for lower electronic states, in our DFT code (576 atoms): 87 s on one H200.", "dielectric-dependent r²SCAN hybrid single point of the defect in the perfect supercell, with a search for lower electronic states, in our DFT code (576 atoms): 126 s on one H100.", "dielectric-dependent r²SCAN hybrid single point of the host alone in the perfect supercell, with a search for lower electronic states, in our DFT code (576 atoms): 114 s on one H200."]}